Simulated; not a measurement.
{"material": "Mg₀.₂₅Zn₀.₇₅O/ZnO on GaN(0001)", "family": "junctions of wurtzite nitrides and oxides", "design": {"substrate": "GaN", "face": "0001", "first": "Mg0.25Zn0.75O", "second": "ZnO"}, "junction": "Mg₀.₂₅Zn₀.₇₅O/ZnO on GaN(0001)", "substrate": "GaN", "face": "0001", "method": "VASP. Each layer is strained to the substrate's lattice and relaxed in r²SCAN+rVV10. Its band edges are HSE06's, plus the shift that spin–orbit coupling gives the valence edge in r²SCAN. A superlattice of the two, relaxed in r²SCAN, lines them up. An alloy's conduction edge is the centre of its lowest unfolded valley.", "check_against_measurements": {"summary": "Against ten measured wurtzite junctions, all with GaN or ZnO as one side, changes in the barrier for holes were worse than predicting none. That comes from ScAlN on GaN, which missed a second-hand value (Jin et al., 2020, as quoted by Lonergan et al., 2026) by 0.79 eV. Our DFT code gives the same barrier within 0.01, and the cause is unchecked. Scandium was left out of these rules after that was seen. The other nine missed by 0.07 on average, where their measured barriers average only 0.11 and none is over 0.25, so they miss the bar too. Of four barriers for electrons, two came out at about half the measured value, and one at over twice it. Larger barriers are unchecked, and the gaps weren't scored.", "properties": {"barrier for electrons": {"bar": "missed, with only four measured junctions against the six needed, which were 0.18 eV off on barriers that average 0.33", "least_change_taken_as_resolved": "0.35 eV"}, "barrier for holes": {"bar": "missed, with an error in a change of 0.25 eV, or 0.09 without one junction with scandium, where predicting no change has 0.17 and the bar is half of that", "least_change_taken_as_resolved": "0.35 eV"}}, "failed": {"barrier for holes, counting one junction with scandium, which was then left out of the family": "an error in a change of 0.25 eV, against a bar of 0.09 and 0.17 for predicting no change"}}, "limits": "The atoms are at rest and the interfaces abrupt. Each layer is taken as coherent and uniform, whether or not it could be grown so. This method's gaps are mostly too small, by up to about 0.3 eV in cubic III–V compounds, 0.5 in cubic II–VI ones and 0.9 in ZnO, so it can close a narrow gap that is really open. On this polar face the layers' polarisation gives them fields. The barriers are the steps at the interfaces, without those. An alloy's small cell can split its top valence bands without any strain, which lifts its valence edge. The small cell also mixes the valleys, so the conduction edge can lie 0.3 eV above the cell's lowest level, and is then uncertain by about 0.1. The line-up is the mean over two cuts of the alloy's cell, of which the first is shown.", "definition": "A barrier is the step in energy that a carrier meets in passing from the first layer into the second, as the mean of the superlattice's two interfaces. For electrons it is the second layer's conduction edge less the first's, and for holes the first layer's valence edge less the second's.", "barriers_eV": {"HSE06": {"electrons": -0.338, "holes": -0.222}, "HSE06 with spin–orbit coupling": {"electrons": -0.338, "holes": -0.225}}, "alignment_as_calculated": "of type I, with both carriers in the second layer, though its smaller barrier is near enough to zero for the method's error to change the type", "fields_along_0001_in_the_superlattices_layers_MV_per_cm": [0.7, -0.8], "first_layer": {"material": "Mg0.25Zn0.75O", "cell": "one special quasirandom structure of 32 atoms", "unstrained_a_by_Vegards_law_A": 3.23, "mean_strain_in_plane_percent": -1.49, "strain_along_growth_axis_percent": 1.17, "mean_tensile_stress_in_plane_GPa": -3.8, "mean_bond_lengths_A": {"Mg–O": 1.946, "Zn–O": 1.962}, "band_gap_eV": {"HSE06": 3.036, "HSE06 with spin–orbit coupling": 3.022}, "HSE06_valleys_above_conduction_edge_eV": {"Γ": [0.0], "U": [4.5, 4.53, 4.53], "M": [5.22, 5.24, 5.23], "K": [6.0]}, "r2SCAN_splitting_of_top_two_valence_bands_by_strain_and_the_cells_low_symmetry_eV": 0.032, "structure_before_relaxing": {"cell_A": [[6.364, 0.0, 0.0], [-3.182, 5.511, 0.0], [0.0, 0.0, 10.514]], "symbols": ["Mg", "O", "Zn", "O", "Zn", "O", "Zn", "O", "Zn", "O", "Mg", "O", "Zn", "O", "Zn", "O", "Zn", "O", "Zn", "O", "Mg", "O", "Zn", "O", "Zn", "O", "Zn", "O", "Mg", "O", "Zn", "O"], "positions_A": [[0.0, 1.837, 1.314], [0.0, 1.837, 3.286], [1.591, 0.919, 3.943], [1.591, 0.919, 0.657], [0.0, 1.837, 6.571], [0.0, 1.837, 8.543], [1.591, 0.919, 9.2], [1.591, 0.919, 5.914], [-1.591, 4.593, 1.314], [-1.591, 4.593, 3.286], [0.0, 3.674, 3.943], [0.0, 3.674, 0.657], [-1.591, 4.593, 6.571], [-1.591, 4.593, 8.543], [0.0, 3.674, 9.2], [0.0, 3.674, 5.914], [3.182, 1.837, 1.314], [3.182, 1.837, 3.286], [4.773, 0.919, 3.943], [4.773, 0.919, 0.657], [3.182, 1.837, 6.571], [3.182, 1.837, 8.543], [4.773, 0.919, 9.2], [4.773, 0.919, 5.914], [1.591, 4.593, 1.314], [1.591, 4.593, 3.286], [3.182, 3.674, 3.943], [3.182, 3.674, 0.657], [1.591, 4.593, 6.571], [1.591, 4.593, 8.543], [3.182, 3.674, 9.2], [3.182, 3.674, 5.914]]}, "structure_after_relaxing": {"cell_A": [[6.364, 0.0, 0.0], [-3.182, 5.511, 0.0], [0.0, 0.0, 10.542]], "symbols": ["Mg", "O", "Zn", "O", "Zn", "O", "Zn", "O", "Zn", "O", "Mg", "O", "Zn", "O", "Zn", "O", "Zn", "O", "Zn", "O", "Mg", "O", "Zn", "O", "Zn", "O", "Zn", "O", "Mg", "O", "Zn", "O"], "positions_A": [[0.0, 1.827, 1.314], [-0.003, 1.852, 3.268], [1.569, 0.917, 3.963], [1.586, 0.921, 0.653], [-0.006, 1.844, 6.596], [-0.001, 1.838, 8.567], [1.602, 0.918, 9.231], [1.597, 0.926, 5.929], [-1.588, 4.596, 1.323], [-1.585, 4.59, 3.291], [-0.007, 3.67, 3.955], [0.001, 3.66, 0.665], [-1.589, 4.586, 6.579], [-1.59, 4.59, 8.552], [0.005, 3.683, 9.242], [0.018, 3.683, 5.909], [3.182, 1.827, 1.333], [3.18, 1.834, 3.3], [4.79, 0.92, 3.969], [4.778, 0.92, 0.659], [3.188, 1.841, 6.575], [3.183, 1.838, 8.534], [4.762, 0.914, 9.239], [4.768, 0.915, 5.934], [1.588, 4.596, 1.333], [1.578, 4.589, 3.3], [3.182, 3.684, 3.963], [3.181, 3.67, 0.658], [1.599, 4.598, 6.588], [1.592, 4.592, 8.543], [3.179, 3.671, 9.237], [3.173, 3.671, 5.93]]}}, "second_layer": {"material": "ZnO", "cell": "four atoms", "unstrained_a_by_Vegards_law_A": 3.228, "mean_strain_in_plane_percent": -1.43, "strain_along_growth_axis_percent": 1.45, "mean_tensile_stress_in_plane_GPa": -3.3, "mean_bond_lengths_A": {"Zn–O": 1.96}, "band_gap_eV": {"HSE06": 2.476, "HSE06 with spin–orbit coupling": 2.459}, "HSE06_valleys_above_conduction_edge_eV": {"Γ": [0.0], "U": [4.8, 4.8, 4.8], "M": [5.43, 5.43, 5.43], "K": [6.59]}, "r2SCAN_splitting_of_top_two_valence_bands_eV": 0.031, "structure_before_relaxing": {"cell_A": [[3.182, 0.0, 0.0], [-1.591, 2.756, 0.0], [0.0, 0.0, 5.259]], "symbols": ["Zn", "O", "Zn", "O"], "positions_A": [[0.0, 1.837, 1.315], [0.0, 1.837, 3.287], [1.591, 0.919, 3.944], [1.591, 0.919, 0.657]]}, "structure_after_relaxing": {"cell_A": [[3.182, 0.0, 0.0], [-1.591, 2.756, 0.0], [0.0, 0.0, 5.29]], "symbols": ["Zn", "O", "Zn", "O"], "positions_A": [[0.0, 1.837, 1.333], [0.0, 1.837, 3.295], [1.591, 0.919, 3.978], [1.591, 0.919, 0.651]]}}, "superlattice_before_relaxing": {"cell_A": [[6.364, 0.0, 0.0], [-3.182, 5.511, 0.0], [0.0, 0.0, 31.682]], "symbols": ["Mg", "O", "Zn", "O", "Zn", "O", "Zn", "O", "Zn", "O", "Mg", "O", "Zn", "O", "Zn", "O", "Zn", "O", "Zn", "O", "Mg", "O", "Zn", "O", "Zn", "O", "Zn", "O", "Mg", "O", "Zn", "O", "Mg", "O", "Zn", "O", "Zn", "O", "Mg", "O", "Zn", "O", "Zn", "O", "Zn", "O", "Zn", "O", "Zn", "O", "Zn", "O", "Zn", "O", "Zn", "O", "Zn", "O", "Zn", "O", "Zn", "O", "Zn", "O", "Zn", "O", "Zn", "O", "Zn", "O", "Zn", "O", "Zn", "O", "Zn", "O", "Zn", "O", "Zn", "O", "Zn", "O", "Zn", "O", "Zn", "O", "Zn", "O", "Zn", "O", "Zn", "O", "Zn", "O", "Zn", "O"], "positions_A": [[0.0, 1.827, 1.314], [-0.003, 1.852, 3.268], [1.569, 0.917, 3.963], [1.586, 0.921, 0.653], [-0.006, 1.844, 6.596], [-0.001, 1.838, 8.567], [1.602, 0.918, 9.231], [1.597, 0.926, 5.929], [-1.588, 4.596, 1.323], [-1.585, 4.59, 3.291], [-0.007, 3.67, 3.955], [0.001, 3.66, 0.665], [-1.589, 4.586, 6.579], [-1.59, 4.59, 8.552], [0.005, 3.683, 9.242], [0.018, 3.683, 5.909], [3.182, 1.827, 1.333], [3.18, 1.834, 3.3], [4.79, 0.92, 3.969], [4.778, 0.92, 0.659], [3.188, 1.841, 6.575], [3.183, 1.838, 8.534], [4.762, 0.914, 9.239], [4.768, 0.915, 5.934], [1.588, 4.596, 1.333], [1.578, 4.589, 3.3], [3.182, 3.684, 3.963], [3.181, 3.67, 0.658], [1.599, 4.598, 6.588], [1.592, 4.592, 8.543], [3.179, 3.671, 9.237], [3.173, 3.671, 5.93], [0.0, 1.827, 11.856], [-0.003, 1.852, 13.81], [1.569, 0.917, 14.505], [1.586, 0.921, 11.195], [-1.588, 4.596, 11.865], [-1.585, 4.59, 13.833], [-0.007, 3.67, 14.497], [0.001, 3.66, 11.207], [3.182, 1.827, 11.875], [3.18, 1.834, 13.842], [4.79, 0.92, 14.511], [4.778, 0.92, 11.201], [1.588, 4.596, 11.875], [1.578, 4.589, 13.842], [3.182, 3.684, 14.505], [3.181, 3.67, 11.2], [0.0, 1.837, 17.146], [0.0, 1.837, 19.108], [1.591, 0.919, 19.791], [1.591, 0.919, 16.464], [0.0, 1.837, 22.436], [0.0, 1.837, 24.398], [1.591, 0.919, 25.08], [1.591, 0.919, 21.753], [0.0, 1.837, 27.725], [0.0, 1.837, 29.688], [1.591, 0.919, 30.37], [1.591, 0.919, 27.043], [-1.591, 4.593, 17.146], [-1.591, 4.593, 19.108], [-0.0, 3.674, 19.791], [-0.0, 3.674, 16.464], [-1.591, 4.593, 22.436], [-1.591, 4.593, 24.398], [-0.0, 3.674, 25.08], [-0.0, 3.674, 21.753], [-1.591, 4.593, 27.725], [-1.591, 4.593, 29.688], [-0.0, 3.674, 30.37], [-0.0, 3.674, 27.043], [3.182, 1.837, 17.146], [3.182, 1.837, 19.108], [4.773, 0.919, 19.791], [4.773, 0.919, 16.464], [3.182, 1.837, 22.436], [3.182, 1.837, 24.398], [4.773, 0.919, 25.08], [4.773, 0.919, 21.753], [3.182, 1.837, 27.725], [3.182, 1.837, 29.688], [4.773, 0.919, 30.37], [4.773, 0.919, 27.043], [1.591, 4.593, 17.146], [1.591, 4.593, 19.108], [3.182, 3.674, 19.791], [3.182, 3.674, 16.464], [1.591, 4.593, 22.436], [1.591, 4.593, 24.398], [3.182, 3.674, 25.08], [3.182, 3.674, 21.753], [1.591, 4.593, 27.725], [1.591, 4.593, 29.688], [3.182, 3.674, 30.37], [3.182, 3.674, 27.043]]}, "superlattice_after_relaxing": {"cell_A": [[6.364, 0.0, 0.0], [-3.182, 5.511, 0.0], [0.0, 0.0, 31.682]], "symbols": ["Mg", "O", "Zn", "O", "Zn", "O", "Zn", "O", "Zn", "O", "Mg", "O", "Zn", "O", "Zn", "O", "Zn", "O", "Zn", "O", "Mg", "O", "Zn", "O", "Zn", "O", "Zn", "O", "Mg", "O", "Zn", "O", "Mg", "O", "Zn", "O", "Zn", "O", "Mg", "O", "Zn", "O", "Zn", "O", "Zn", "O", "Zn", "O", "Zn", "O", "Zn", "O", "Zn", "O", "Zn", "O", "Zn", "O", "Zn", "O", "Zn", "O", "Zn", "O", "Zn", "O", "Zn", "O", "Zn", "O", "Zn", "O", "Zn", "O", "Zn", "O", "Zn", "O", "Zn", "O", "Zn", "O", "Zn", "O", "Zn", "O", "Zn", "O", "Zn", "O", "Zn", "O", "Zn", "O", "Zn", "O"], "positions_A": [[-0.002, 1.827, 1.316], [-0.004, 1.855, 3.266], [1.568, 0.919, 3.961], [1.581, 0.922, 0.658], [-0.004, 1.843, 6.594], [0.0, 1.838, 8.561], [1.603, 0.919, 9.225], [1.602, 0.929, 5.926], [-1.587, 4.595, 1.327], [-1.583, 4.589, 3.294], [-0.009, 3.668, 3.958], [-0.0, 3.656, 0.665], [-1.588, 4.588, 6.577], [-1.589, 4.591, 8.548], [0.006, 3.682, 9.236], [0.019, 3.683, 5.907], [3.182, 1.828, 1.334], [3.18, 1.836, 3.3], [4.789, 0.921, 3.966], [4.78, 0.92, 0.659], [3.192, 1.843, 6.57], [3.184, 1.838, 8.523], [4.763, 0.914, 9.229], [4.767, 0.914, 5.931], [1.585, 4.595, 1.336], [1.573, 4.587, 3.303], [3.181, 3.685, 3.963], [3.18, 3.672, 0.658], [1.599, 4.598, 6.581], [1.592, 4.592, 8.532], [3.179, 3.671, 9.226], [3.172, 3.671, 5.929], [-0.0, 1.827, 11.853], [-0.002, 1.856, 13.806], [1.574, 0.92, 14.494], [1.581, 0.921, 11.19], [-1.587, 4.595, 11.864], [-1.579, 4.587, 13.832], [-0.001, 3.672, 14.496], [0.0, 3.656, 11.201], [3.182, 1.827, 11.863], [3.18, 1.836, 13.828], [4.785, 0.919, 14.498], [4.782, 0.921, 11.192], [1.587, 4.595, 11.866], [1.577, 4.587, 13.832], [3.181, 3.681, 14.494], [3.181, 3.672, 11.189], [-0.0, 1.844, 17.147], [-0.0, 1.838, 19.113], [1.591, 0.919, 19.792], [1.588, 0.919, 16.462], [0.0, 1.837, 22.441], [0.0, 1.837, 24.406], [1.591, 0.918, 25.085], [1.591, 0.919, 21.759], [-0.0, 1.837, 27.733], [-0.001, 1.836, 29.701], [1.595, 0.916, 30.377], [1.59, 0.918, 27.05], [-1.587, 4.591, 17.144], [-1.591, 4.593, 19.111], [-0.0, 3.675, 19.794], [-0.001, 3.674, 16.448], [-1.591, 4.593, 22.441], [-1.591, 4.593, 24.406], [0.0, 3.674, 25.085], [0.0, 3.674, 21.76], [-1.591, 4.592, 27.729], [-1.591, 4.591, 29.695], [-0.0, 3.677, 30.38], [-0.0, 3.673, 27.05], [3.181, 1.837, 17.141], [3.182, 1.837, 19.108], [4.772, 0.919, 19.792], [4.775, 0.919, 16.464], [3.182, 1.837, 22.441], [3.182, 1.837, 24.406], [4.773, 0.919, 25.085], [4.773, 0.919, 21.759], [3.182, 1.837, 27.727], [3.182, 1.837, 29.692], [4.768, 0.915, 30.377], [4.774, 0.918, 27.05], [1.585, 4.59, 17.144], [1.59, 4.593, 19.111], [3.182, 3.674, 19.792], [3.181, 3.676, 16.463], [1.591, 4.593, 22.441], [1.591, 4.593, 24.406], [3.182, 3.674, 25.084], [3.182, 3.674, 21.759], [1.591, 4.592, 27.728], [1.59, 4.591, 29.693], [3.181, 3.673, 30.376], [3.182, 3.674, 27.048]]}, "run_times": ["r²SCAN+rVV10 relaxation of a strained layer in VASP, 2 runs (4 to 32 atoms): 108 to 1,129 s each on 16 vCPUs (AMD EPYC).", "r²SCAN and HSE06 levels of a strained layer in VASP, 2 runs (4 to 32 atoms): 408 to 2,659 s each on 16 vCPUs (AMD EPYC, Intel Xeon).", "r²SCAN levels of a strained layer, without and with spin–orbit coupling, in VASP, 2 runs (4 to 32 atoms): 99 to 1,170 s each on 16 vCPUs (AMD EPYC).", "r²SCAN relaxation of the superlattice in VASP, 2 runs (96 atoms): 1,097 to 1,428 s each on 60 vCPUs (AMD EPYC, Intel Xeon)."]}